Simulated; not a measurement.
{"property": "capture of carriers at a defect's level", "host": "wurtzite GaN", "formula": "GaN", "space_group": "P6_3mc", "defect": "an interstitial F next to an interstitial H", "symbol": "F_i–H_i", "level": "(+1/0)", "method": "Every value is calculated by DFT, and not measured, in our plane-wave PAW DFT code. Each is under its method's name: the screened hybrid HSE06; DD-r²SCAN, which is r²SCAN with a share of 1/ε∞ = 0.184 of unscreened exact exchange; the middle-range hybrid HISS; or plain r²SCAN, whose gap is too narrow. The cell has 156 sites, on r²SCAN's lattice, with one mean-value k-point and smooth cutoffs centred on 510 eV (HSE06 and HISS) and 570 eV (DD-r²SCAN and r²SCAN). Each charge's start came from a search of many sites, shapes and spins in r²SCAN and HSE06, on an earlier build. HSE06 relaxed those starts. To find two states that a downhill path joins, one charge's structure is then given the other charge and relaxed. Each method relaxed both states at those spins, and followed each along the line through the minima, with closed shells kept unpolarised. Lower electronic states were searched for at both minima's structures, and not at the other points. The points take a looser SCF tolerance than the default, which moved a test's energy by under 0.2 meV. Where the carrier leaves its orbital on the defect, the difference of the two curves is extended as a straight line. Levels have Kumagai and Oba's correction (Phys. Rev. B 89, 195205), and count from that method's own band edges. The ions beyond the cell are added, as a second vibration that a point charge displaces, to the relaxation energies, Huang–Rhys factors, light, barriers and cross-sections. Cross-sections follow Alkauskas, Yan and Van de Walle (Phys. Rev. B 90, 075202), on each method's anharmonic curves. All take HSE06's electron–phonon coupling with the bands within 26 meV of the edge, uncorrected for the cell's charge, and a point charge's Sommerfeld factor at HSE06's harmonic mean mass. That analysis is by our own code. There is no spin–orbit coupling, dispersion term, vibrational entropy or narrowing of the gap by vibrations.", "lab_check": {"result": "This kind missed most of the marks that were set before it was compared with measurements. Only its levels passed. The figures are HSE06's, mostly for Si, Ge and GaN, and no gate oxide or silicon nitride was checked.", "levels": "Passed in HSE06 and DD-r²SCAN, and missed in the other two. 55 of 57 were found, and missed by 0.13 eV on average (10% of the gap), and by up to 0.67. DD-r²SCAN's missed by 0.13, HISS's by 0.18 and r²SCAN's by 0.28. Differences within a host missed by 0.14 eV, which is 90% of their mean size, though those over 0.2 eV had the right sign in 93% of pairs. The only three in oxides (Ga₂O₃ and ZnO) were all about 0.4 eV too shallow (34 to 71% of their depth). HSE06's gaps of GaN and AlN are 8% too narrow, and the other hybrids' 5 to 16% too wide. Oxides' gaps may be further off.", "relaxation_energies": "Missed. 20 were too large by 0.17 eV on average (53% of the measured mean), as an offset and not a factor, and the other hybrids' were larger still. In GaN about 0.07 eV of that comes from how the measured ones are defined. Changes within a host were good to 28%, and those over 0.1 eV had the right sign in 96% of pairs. Ten phonon energies were 37% too low, largely as they leave out the ions beyond the cell.", "light": "Missed. All 16 energies were too low, by 0.45 eV on average (17%; DD-r²SCAN's missed by 12% and HISS's by 11%) and by up to 1.3 in ZnO, though changes over 0.2 eV within a host all had the right sign. Ten widths in GaN were within 11% on average, but their order was unreliable.", "cross_sections": "Missed badly. 30 of 44 got a value. The 16 that release under three times their relaxation energy were off by a median factor of 10, and by up to 10⁵. The other 14 were off by a median factor of about 6,000, and by up to 10¹⁰ or more, nearly all too low, as were all 7 at attractive centres.", "barriers": "Missed. The cross-sections' own had a value for only 11, which missed by 0.02 eV on average, or as much as their size. Of the 16 classical barriers on the curves, 8 were under 0.1 eV, and the rest were 0.12 to 2.3 eV. So a high barrier or a small cross-section here doesn't show that the real capture is slow."}, "known_error": "A random sample, of 69 levels of 25 defects, was repeated in HSE06 in a cell about twice as large, at one k-point. In gaps over 2 eV the levels moved by 0.3% of the gap on average, the relaxation energies by 1.5% of their mean and the barriers by 5% of theirs. In narrower gaps those were 1.3%, 7% and 27%, the last mostly in a few cases. Cross-sections typically moved under twofold, but at worst by over 10⁵ (in Ge). By the later, fuller set of those repeats, about one in nine distances between the minima, and one in seven Huang–Rhys factors, moved by 10% or more. Searching 26 crossings in all coordinates changed their barriers by about 20% of their mean, and lowered 5 by over 0.1 eV. In a small cell, VASP's HSE06 repeated 172 sums of the two relaxation energies to 0.3% of their mean in the wider gaps, and to 0.5% in the narrower. In one more it ended in another electronic state, and was 55% higher. A barrier that rests on an extended curve is rough. Searching 61 defects again, with three times the random moves, found a lower state at 7 of their 183 stable charges (4%).", "definitions": "Q is the mass-weighted distance along the straight line from the higher charge's minimum (x = 0) to the lower's (x = 1). A charge's relaxation energy is its energy at the other's structure above its own minimum. Its phonon energy is from the cell's curvature along Q about that minimum, and its Huang–Rhys factor counts the phonons in its relaxation. A barrier on the curves is the least classical energy at which the two states meet, with the carrier at its band's edge. Tunnelling or a crossing off the line can make a real activation energy far lower, and a repulsive centre's field adds to it. Marcus's is (released − λ)²/4λ, for the mean relaxation energy λ, where the two are within twofold. A capture is inverted if it releases more than the final charge's relaxation energy. Light's energies are vertical ones, between the level and that band's edge. They're given where they lie in the gap and both charges keep the carrier on the defect, and don't show that it glows. A width is at half height, for a Gaussian. It takes one vibration along the line for all those in the cell, and so is narrower than they would give wherever soft and stiff ones both take part. A cross-section is for direct capture by many phonons alone, into one final structure, and is the coefficient over √(3kT/m), with the density-of-states mass. It leaves out capture through excited or hydrogen-like states, other vibrations, Auger capture and light, so a real one can be far larger. The carrier is taken to be in its band, though many oxides trap holes by themselves. A host's atom between the sites, with an empty site beside it, has sometimes just swung aside by about 1 Å, with its bonds whole. A small v is a vacancy.", "notes_with_values_in_HSE06_unless_they_name_another_method": ["Some of these results are doubtful; see the notes after them."], "band_gap_eV": {"HSE06": 3.21, "DD-r²SCAN": 3.69, "HISS": 4.06, "r²SCAN": 2.36}, "level_above_valence_band_eV": {"HSE06": 0.31, "DD-r²SCAN": 0.59, "HISS": 0.74, "r²SCAN": -0.17}, "distance_between_the_minima_u½Å": {"HSE06": 5.24, "DD-r²SCAN": 5.26, "HISS": 5.27, "r²SCAN": 5.2}, "longest_move_of_an_atom_Å": {"HSE06": 0.57, "DD-r²SCAN": 0.57, "HISS": 0.56, "r²SCAN": 0.56}, "part_of_each_relaxation_energy_from_ions_beyond_the_cell_eV": 0.14, "states": [{"charge": 1, "net_spin_μB": 1, "structure_in_HSE06": "One H lies between the sites, with 1 N at 1.02 Å. One F lies between the sites, with 2 Ga at 1.88 to 1.91 Å, 1 N at 2.07 Å and 1 H at 2.30 Å. Those two atoms are 2.30 Å apart. Of the host's other atoms, these have drawn apart: Ga–N from 1.95 to 3.09 Å and Ga–N from 1.95 to 2.80 Å.", "relaxation_is_a_rough_one_from_an_extended_curve_in": "HSE06, DD-r²SCAN, HISS and r²SCAN", "relaxation_energy_eV": {"HSE06": 1.47, "DD-r²SCAN": 1.63, "HISS": 1.93, "r²SCAN": 1.3}, "phonon_energy_meV": {"HSE06": 37, "DD-r²SCAN": 38, "HISS": 38, "r²SCAN": 36}, "Huang_Rhys_factor": {"HSE06": 38.0, "DD-r²SCAN": 41.0, "HISS": 48.0, "r²SCAN": 34.0}}, {"charge": 0, "net_spin_μB": 0, "structure_in_HSE06": "One H lies between the sites, with 1 N at 1.01 Å. One F lies between the sites, with 3 Ga at 1.84 to 2.23 Å and 2 N at 2.34 to 2.38 Å. Those two atoms are 3.23 Å apart. Of the host's other atoms, these have drawn apart: Ga–N from 1.95 to 3.12 Å.", "relaxation_energy_eV": {"HSE06": 2.14, "DD-r²SCAN": 2.16, "HISS": 2.2, "r²SCAN": 2.04}, "phonon_energy_meV": {"HSE06": 49, "DD-r²SCAN": 49, "HISS": 49, "r²SCAN": 49}, "Huang_Rhys_factor": {"HSE06": 43.0, "DD-r²SCAN": 43.0, "HISS": 43.0, "r²SCAN": 41.0}}], "electron_capture": {"reaction": "F_i–H_i(+1) + e⁻ → F_i–H_i(0)", "centre": "attractive", "energy_released_eV": {"HSE06": 2.9, "DD-r²SCAN": 3.1, "HISS": 3.32, "r²SCAN": 2.53}, "Marcus's_barrier_eV": {"HSE06": 0.17, "DD-r²SCAN": 0.19, "HISS": 0.19, "r²SCAN": 0.11}, "emitted_light_eV": {"HSE06": 0.77, "DD-r²SCAN": 0.94, "HISS": 1.12, "r²SCAN": 0.49}, "its_width_at_0_K_eV": {"HSE06": 0.38, "DD-r²SCAN": 0.38, "HISS": 0.38, "r²SCAN": 0.36}, "doubts_on_the_cross_section": "In r²SCAN the curves cross close to the minimum at which the coupling was taken, where a coupling that is linear in the move vanishes, so the cross-section may be off tenfold or more, mostly by being too small. An attractive centre often captures much faster through its hydrogen-like states.", "direct_multiphonon_cross_section_at_300_K_cm²": {"HSE06": 2.1e-18, "DD-r²SCAN": 1.4e-19, "HISS": 7.2e-21, "r²SCAN": 4.8e-17}, "its_range_among_the_hybrids_in_decades": 2.5, "in_HSE06": {"coupling_eV_per_u½Å": 0.024, "coupling_taken_at": "F_i–H_i(+1)", "Sommerfeld_factor_at_300_K": 7.4, "coefficient_at_300_K_cm³_per_s": 5.5e-11, "cross_section_cm²": {"150 K": 1.5e-18, "450 K": 4e-18}, "its_activation_energy_near_300_K_eV": 0.03}}, "hole_capture": {"reaction": "F_i–H_i(0) + h⁺ → F_i–H_i(+1)", "centre": "neutral", "energy_released_eV": {"HSE06": 0.31, "DD-r²SCAN": 0.59, "HISS": 0.74, "r²SCAN": -0.17}, "barrier_rests_on_an_extended_curve_in": "HSE06, DD-r²SCAN, HISS and r²SCAN", "Marcus's_barrier_eV": {"HSE06": 0.31, "DD-r²SCAN": 0.22, "HISS": 0.21, "r²SCAN": 0.51}, "absorbed_light_that_frees_the_carrier_eV": {"HSE06": 2.45, "DD-r²SCAN": 2.75, "HISS": 2.94, "r²SCAN": 1.88}, "direct_multiphonon_cross_section_at_300_K_cm²": {"HSE06": 1.7e-22, "DD-r²SCAN": 2.5e-20, "HISS": 9e-21, "r²SCAN": "under 1e-24"}, "its_range_among_the_hybrids_in_decades": 2.2, "in_HSE06": {"coupling_eV_per_u½Å": 0.027, "coupling_taken_at": "F_i–H_i(+1)", "Sommerfeld_factor_at_300_K": 1.0, "coefficient_at_300_K_cm³_per_s": 1.7e-15, "cross_section_cm²": {"150 K": "under 1e-24", "450 K": 6.5e-20}, "its_activation_energy_near_300_K_eV": 0.46}}, "agreement_between_methods": {"the_level_lies": {"in the gap's lower half": "HSE06, DD-r²SCAN and HISS", "outside the gap": "r²SCAN"}, "the_lower_barrier_on_the_curves_is": {"the electron's": "HSE06 and r²SCAN", "the hole's": "DD-r²SCAN and HISS"}, "the_electron's_capture_is": {"inverted": "HSE06, DD-r²SCAN, HISS and r²SCAN"}, "the_hole's_capture_is": {"not inverted": "HSE06, DD-r²SCAN, HISS and r²SCAN"}, "range_of_λ_among_the_hybrids_as_percent_of_its_mean": 14}, "atoms_in_HSE06": {"orbital_that_takes_the_carrier": "By Löwdin's projections at x = 0.4 and one k-point, which can make like atoms differ, it has 63% on N1 (mostly p), 8% on N6 (mostly p) and 7% on F1 (mostly p), and 3% on the half of the atoms that is furthest from the defect.", "bonds_and_near_distances_that_change_most_Å_from_+1_to_0": ["Ga2–N1 2.799 → 1.977", "Ga6–F1 2.684 → 2.233", "Ga2–N5 1.896 → 1.983", "Ga2–N4 1.891 → 1.970", "Ga7–N2 1.990 → 1.916", "N2–Ga2 1.914 → 1.961"], "columns": "atom | place at x = 0, in Å from the defect's middle | move to x = 1, in Å | moments at x = 0 and 1, in μB | Bader charges likewise", "nearest_atoms": ["H1 | 0.35 -0.95 -0.55 | 0.28 -0.21 -0.24 | 0.03 0.00 | 0.35 0.31", "F1 | -0.35 0.95 0.55 | -0.30 0.33 0.35 | 0.10 0.00 | -0.79 -0.84", "N1 | 0.96 -0.13 -0.64 | -0.40 -0.09 0.21 | 0.68 0.00 | -1.05 -1.48", "Ga1 | 0.47 2.64 0.64 | 0.00 0.07 0.03 | 0.00 0.00 | 1.75 1.74", "Ga2 | -1.46 -0.60 0.68 | 0.31 0.04 -0.18 | 0.00 0.00 | 1.74 1.78", "N2 | -1.08 -2.29 -0.13 | -0.04 -0.12 -0.02 | 0.00 0.00 | -1.68 -1.68", "Ga3 | 2.36 -0.60 0.54 | -0.16 0.04 -0.03 | 0.02 0.00 | 1.69 1.68", "Ga4 | 0.57 0.44 -2.41 | -0.05 -0.02 0.17 | 0.02 0.00 | 1.71 1.70", "N3 | 2.18 -2.41 -0.14 | -0.02 0.01 0.00 | 0.03 0.00 | -1.67 -1.69", "Ga5 | -1.08 -2.30 -2.12 | -0.01 -0.03 0.01 | 0.00 0.00 | 1.69 1.68", "N4 | -2.80 0.44 -0.15 | 0.07 -0.04 -0.03 | 0.00 0.00 | -1.67 -1.68", "N5 | -1.13 -0.52 2.55 | 0.05 -0.03 -0.07 | 0.00 0.00 | -1.67 -1.67", "Ga6 | -2.67 2.29 0.50 | 0.06 -0.03 -0.01 | 0.00 0.00 | 1.71 1.74", "N6 | 2.20 -0.52 -2.85 | -0.06 0.02 0.06 | 0.07 0.00 | -1.65 -1.69", "Ga7 | -2.69 -3.27 0.50 | 0.00 -0.01 0.00 | 0.00 0.00 | 1.68 1.69"]}, "curves_in_HSE06": {"columns": "x | Q in u½Å | the cell's energy in eV above its own minimum, of F_i–H_i(+1) | of F_i–H_i(0). Brackets mark a point that the curve leaves out, as one charge's electrons are changing their state there or before it, and a dash one that wasn't obtained.", "points": ["-0.70 | -3.65 | 2.566 | 5.819", "-0.51 | -2.67 | 1.390 | 4.359", "-0.34 | -1.77 | 0.607 | 3.297", "-0.20 | -1.06 | 0.210 | 2.649", "0.00 | 0.00 | 0.000 | 1.993", "0.20 | 1.05 | 0.154 | 1.588", "0.40 | 2.10 | 0.467 | 1.218", "0.60 | 3.14 | 0.716 | 0.745", "0.80 | 4.19 | (0.693) | 0.245", "1.00 | 5.24 | (0.505) | 0.000", "1.16 | 6.09 | (0.738) | 0.233", "1.25 | 6.57 | (1.127) | 0.624", "1.37 | 7.15 | (1.933) | 1.435", "1.47 | 7.71 | (3.142) | 2.648"]}, "host_crystal": {"primitive_cell_Å": ["3.1839 0.0000 0.0000", "-1.5920 2.7574 0.0000", "0.0000 0.0000 5.1846"], "supercell_matrix": [[3, -1, 1], [-2, -3, 2], [1, -2, -2]], "nearest_image_Å": 12.6, "means_over_directions_in_r²SCAN": {"optical_permittivity": 5.43, "static_permittivity": 9.95, "mean_longitudinal_optical_phonon_meV": 91}, "masses_of_one_band_and_valley_in_HSE06": {"electron": {"density_of_states": 0.2, "harmonic_mean": 0.2}, "hole": {"density_of_states": 1.4, "harmonic_mean": 0.51}}}, "notes_on_the_results": {"notes_with_values_in_HSE06_unless_they_name_another_method": ["The search for starts, in HSE06 or r²SCAN, met a state well under its own lowest F_i–H_i(+1), at this charge or another, in which the host had rearranged further or another defect had formed. That state wasn't taken as a start.", "This F_i–H_i(0) lies 0.22 eV above the lowest that was found at that charge, and so is metastable. The level between the two charges' lowest states is at 0.09 eV from the valence band's edge.", "In HISS the carrier changes its orbital on the defect between the minima. The curves keep to one orbital, so barriers beyond that change are less sure.", "In r²SCAN the level lies outside the gap, so one of the two charges would give up its carrier to a band."]}, "run_times": ["HSE06 relaxation and search for lower electronic states in our DFT code, 4 runs (158 atoms): 22 to 35 s each on one H100.", "HSE06 in our DFT code: both charges' relaxations, the points of both curves, and the searches for lower electronic states (158 atoms): 192 s on one H100.", "HSE06 relaxation of the perfect supercell, and band edges in the primitive cell, in our DFT code (156 atoms): 16 s on one H200.", "HSE06 electron–phonon couplings with the band edges in our DFT code (158 atoms): 95 s on one H100.", "DD-r²SCAN in our DFT code: both charges' relaxations, the points of both curves, and the searches for lower electronic states (158 atoms): 260 s on one H100.", "DD-r²SCAN relaxation of the perfect supercell, and band edges in the primitive cell, in our DFT code (156 atoms): 23 s on one H200.", "HISS in our DFT code: both charges' relaxations, the points of both curves, and the searches for lower electronic states (158 atoms): 278 s on one H100.", "HISS relaxation of the perfect supercell, and band edges in the primitive cell, in our DFT code (156 atoms): 27 s on one H200.", "r²SCAN in our DFT code: both charges' relaxations, the points of both curves, and the searches for lower electronic states (158 atoms): 961 s on 32 vCPUs (Intel Xeon 6975P-C).", "r²SCAN relaxation of the perfect supercell, and band edges in the primitive cell, in our DFT code (156 atoms): 24 s on 32 vCPUs (AMD EPYC)."]}